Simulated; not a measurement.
{"material": "amorphous Ti₀.₆Tb₀.₄O₁.₈ on GaN", "family": "amorphous insulators on GaN and silicon carbide", "design": {"channel": "GaN", "host": "Ti", "guest": "Tb", "share": 0.4, "nitrogen": 0}, "what": "one periodic stack of amorphous Ti₀.₆Tb₀.₄O₁.₈ and GaN(0001), with two interfaces", "formula": "Ga120Tb16Ti24H18N120O81", "method": "Quenched from the melt with the learned potential PET-MAD, and partly relaxed in r²SCAN (our DFT code) with the channel's inner planes held. The barriers use this stack's line-up, HSE06 edges for the channel, and dielectric-dependent PBE0 edges for the vibrating glass. The channel is two mirrored halves, whose backs are capped with hydrogen and face each other across a gap.", "check_against_measurements": {"summary": "Barriers for holes were compared with 18 photoemission values from three groups, mostly of simple oxides on GaN. A change of insulator within one group's values was 0.63 eV off, against 1.03 eV for predicting no change, but among the metal oxides alone it was hardly better than predicting no change. Barriers for electrons failed the same check (1.6 eV off, no better than no change), and oxynitrides, the interface's own dipole and the other properties are unchecked.", "properties": {"barrier for holes": {"bar": "missed, with an error in a change of 0.63 eV, where 0.5 was allowed and predicting no change gives 1.03", "least_change_taken_as_resolved": "0.65 eV"}}, "failed": {"barrier for electrons": "an error in a change of 1.63 eV, against a bar of 0.50 and 1.60 for predicting no change"}}, "known_limit": "Against 12 measured cases on GaN and SiC, ten of this method's conduction edges were within about 0.8 eV, as often high as low. MgO's was about 3 eV too low, and that of an oxide of Al and Ti 1.5 eV too high. So a change in the barrier for electrons between insulators was no better than predicting none. Where our DFT code holds a lanthanide's 4f shell in the core, it uses pslibrary's PAW files with an added f projector. That projector was set by agreement with VASP, so a repeat in VASP isn't wholly independent.", "caveats": ["The learned potential treated Tb as Y. DFT has Tb with its 4f shell in the core, so the edges leave out any 4f levels.", "By our own rule, a cell is partly crystallised if its cations' strongest Bragg peak is over half a perfect crystal's. Glassy ones have 0.15 to 0.4 of it, and some lie between.", "The hybrid's gaps of these glasses can miss those of real films by about 2 eV either way. Silica's is 9.9 eV against a measured 8.9 (Afanas'ev and Stesmans, 2000), and MgO's barriers on GaN are 2.3 eV for holes and 0.1 for electrons, against a measured 1.2 and 2.8 (Supardan and colleagues, 2019)."], "against_photoemission": "This very pair wasn't compared. In the check's TiO₂ on GaN, the insulator's conduction edge over the channel's valence edge is 0.53 eV above one group's measured value, and the barrier for holes is 0.34 eV above one group's measured value. This design may miss by another amount.", "quench_ps": 13.8, "partly_crystallised": false, "strongest_bragg_peak_of_the_cations": 0.297, "barriers_ev": {"electrons": 1.054, "holes": 0.938}, "r2scan_gap_at_one_k_point_ev": 2.349, "largest_force_left_ev_angstrom": 0.059, "structure_from_learned_potential": {"lattice_angstrom": [[9.567, 5.524, 0.0], [-9.567, 5.524, 0.0], [0.0, 0.0, 46.554]], "sites_fractional": [["Ga", 0.0038, 0.5002, 0.6022], ["Ga", 0.1658, 0.8289, 0.6012], ["Ga", 0.0009, 0.0016, 0.6031], ["Ga", 0.1718, 0.3328, 0.6025], ["Ga", 0.3338, 0.6644, 0.6037], ["Ga", 0.3315, 0.1628, 0.6004], ["Ga", 0.5002, 0.5013, 0.6026], ["Ga", 0.6701, 0.8349, 0.604], ["Ga", 0.5034, 0.9996, 0.602], ["Ga", 0.6697, 0.335, 0.6026], ["Ga", 0.8315, 0.6675, 0.6046], ["Ga", 0.8342, 0.1675, 0.6011], ["N", 0.1692, 0.6641, 0.5885], ["N", 0.3355, 0.9966, 0.5878], ["N", 0.1654, 0.1642, 0.5881], ["N", 0.335, 0.5005, 0.5882], ["N", 0.5015, 0.8313, 0.5899], ["N", 0.5006, 0.333, 0.5897], ["N", 0.6671, 0.6676, 0.5892], ["N", 0.8351, 0.0011, 0.5887], ["N", 0.666, 0.1675, 0.5882], ["N", 0.8366, 0.5046, 0.5893], ["N", 0.999, 0.8326, 0.5898], ["N", 0.0042, 0.3327, 0.5888], ["Ga", 0.1673, 0.666, 0.5468], ["Ga", 0.3338, 0.9992, 0.5465], ["Ga", 0.1657, 0.1662, 0.5466], ["Ga", 0.3336, 0.5002, 0.5469], ["Ga", 0.5002, 0.8326, 0.5475], ["Ga", 0.5005, 0.3338, 0.5472], ["Ga", 0.667, 0.6671, 0.5473], ["Ga", 0.8335, 0.9998, 0.547], ["Ga", 0.6662, 0.1668, 0.5466], ["Ga", 0.8341, 0.5014, 0.5473], ["Ga", 0.9993, 0.833, 0.5474], ["Ga", 0.001, 0.3334, 0.5469], ["N", 0.0, 0.5, 0.5331], ["N", 0.1667, 0.8333, 0.5331], ["N", 0.0, 0.0, 0.5331], ["N", 0.1667, 0.3333, 0.5331], ["N", 0.3333, 0.6667, 0.5331], ["N", 0.3333, 0.1667, 0.5331], ["N", 0.5, 0.5, 0.5331], ["N", 0.6667, 0.8333, 0.5331], ["N", 0.5, 0.0, 0.5331], ["N", 0.6667, 0.3333, 0.5331], ["N", 0.8333, 0.6667, 0.5331], ["N", 0.8333, 0.1667, 0.5331], ["Ga", 0.0, 0.5, 0.4911], ["Ga", 0.1667, 0.8333, 0.4911], ["Ga", 0.0, 0.0, 0.4911], ["Ga", 0.1667, 0.3333, 0.4911], ["Ga", 0.3333, 0.6667, 0.4911], ["Ga", 0.3333, 0.1667, 0.4911], ["Ga", 0.5, 0.5, 0.4911], ["Ga", 0.6667, 0.8333, 0.4911], ["Ga", 0.5, 0.0, 0.4911], ["Ga", 0.6667, 0.3333, 0.4911], ["Ga", 0.8333, 0.6667, 0.4911], ["Ga", 0.8333, 0.1667, 0.4911], ["N", 0.1667, 0.6667, 0.4774], ["N", 0.3333, 1.0, 0.4774], ["N", 0.1667, 0.1667, 0.4774], ["N", 0.3333, 0.5, 0.4774], ["N", 0.5, 0.8333, 0.4774], ["N", 0.5, 0.3333, 0.4774], ["N", 0.6667, 0.6667, 0.4774], ["N", 0.8333, 1.0, 0.4774], ["N", 0.6667, 0.1667, 0.4774], ["N", 0.8333, 0.5, 0.4774], ["N", 0.0, 0.8333, 0.4774], ["N", 1.0, 0.3333, 0.4774], ["Ga", 0.1667, 0.6667, 0.4353], ["Ga", 0.3333, 1.0, 0.4353], ["Ga", 0.1667, 0.1667, 0.4353], ["Ga", 0.3333, 0.5, 0.4353], ["Ga", 0.5, 0.8333, 0.4353], ["Ga", 0.5, 0.3333, 0.4353], ["Ga", 0.6667, 0.6667, 0.4353], ["Ga", 0.8333, 1.0, 0.4353], ["Ga", 0.6667, 0.1667, 0.4353], ["Ga", 0.8333, 0.5, 0.4353], ["Ga", 0.0, 0.8333, 0.4353], ["Ga", 1.0, 0.3333, 0.4353], ["N", 0.0, 0.5, 0.4216], ["N", 0.1667, 0.8333, 0.4216], ["N", 0.0, 0.0, 0.4216], ["N", 0.1667, 0.3333, 0.4216], ["N", 0.3333, 0.6667, 0.4216], ["N", 0.3333, 0.1667, 0.4216], ["N", 0.5, 0.5, 0.4216], ["N", 0.6667, 0.8333, 0.4216], ["N", 0.5, 0.0, 0.4216], ["N", 0.6667, 0.3333, 0.4216], ["N", 0.8333, 0.6667, 0.4216], ["N", 0.8333, 0.1667, 0.4216], ["Ga", 0.0, 0.5, 0.3795], ["Ga", 0.1667, 0.8333, 0.3795], ["Ga", 0.0, 0.0, 0.3795], ["Ga", 0.1667, 0.3333, 0.3795], ["Ga", 0.3333, 0.6667, 0.3795], ["Ga", 0.3333, 0.1667, 0.3795], ["Ga", 0.5, 0.5, 0.3795], ["Ga", 0.6667, 0.8333, 0.3795], ["Ga", 0.5, 0.0, 0.3795], ["Ga", 0.6667, 0.3333, 0.3795], ["Ga", 0.8333, 0.6667, 0.3795], ["Ga", 0.8333, 0.1667, 0.3795], ["N", 0.1667, 0.6667, 0.3658], ["N", 0.3333, 1.0, 0.3658], ["N", 0.1667, 0.1667, 0.3658], ["N", 0.3333, 0.5, 0.3658], ["N", 0.5, 0.8333, 0.3658], ["N", 0.5, 0.3333, 0.3658], ["N", 0.6667, 0.6667, 0.3658], ["N", 0.8333, 1.0, 0.3658], ["N", 0.6667, 0.1667, 0.3658], ["N", 0.8333, 0.5, 0.3658], ["N", 0.0, 0.8333, 0.3658], ["N", 1.0, 0.3333, 0.3658], ["H", 0.3333, 1.0, 0.3439], ["H", 0.1667, 0.1667, 0.3439], ["H", 0.3333, 0.5, 0.3439], ["H", 0.5, 0.8333, 0.3439], ["H", 0.6667, 0.6667, 0.3439], ["H", 0.6667, 0.1667, 0.3439], ["H", 0.8333, 0.5, 0.3439], ["H", 0.0, 0.8333, 0.3439], ["H", 1.0, 0.3333, 0.3439], ["Ga", 0.0005, 0.4979, 0.0006], ["Ga", 0.1615, 0.8224, 0.0004], ["Ga", 0.008, 0.9996, 0.9991], ["Ga", 0.1617, 0.3311, 0.0019], ["Ga", 0.3329, 0.6645, 0.0015], ["Ga", 0.3327, 0.1675, 0.0015], ["Ga", 0.4985, 0.4996, 0.0025], ["Ga", 0.6786, 0.8426, 0.0005], ["Ga", 0.4982, 0.9983, 0.9989], ["Ga", 0.6666, 0.3379, 0.998], ["Ga", 0.836, 0.6677, 0.9982], ["Ga", 0.8338, 0.1678, 0.9991], ["N", 0.1674, 0.6622, 0.0153], ["N", 0.3295, 0.9968, 0.0128], ["N", 0.1674, 0.1673, 0.0148], ["N", 0.3317, 0.498, 0.0146], ["N", 0.5032, 0.8332, 0.0131], ["N", 0.5008, 0.3334, 0.0144], ["N", 0.6681, 0.6681, 0.0131], ["N", 0.8438, 0.007, 0.0141], ["N", 0.6648, 0.1684, 0.0125], ["N", 0.8339, 0.501, 0.0128], ["N", 0.9987, 0.8287, 0.0141], ["N", 0.9977, 0.3319, 0.0148], ["Ga", 0.1665, 0.666, 0.0564], ["Ga", 0.3328, 0.9991, 0.0553], ["Ga", 0.1662, 0.1661, 0.0562], ["Ga", 0.3328, 0.4997, 0.0564], ["Ga", 0.5007, 0.8337, 0.0555], ["Ga", 0.5007, 0.3329, 0.0561], ["Ga", 0.6679, 0.6675, 0.0555], ["Ga", 0.8357, 0.0019, 0.0556], ["Ga", 0.6667, 0.1673, 0.0548], ["Ga", 0.8333, 0.5004, 0.0551], ["Ga", 0.9995, 0.8325, 0.0556], ["Ga", 0.9992, 0.3329, 0.0561], ["N", 0.0, 0.5, 0.0695], ["N", 0.1667, 0.8333, 0.0695], ["N", 0.0, 0.0, 0.0695], ["N", 0.1667, 0.3333, 0.0695], ["N", 0.3333, 0.6667, 0.0695], ["N", 0.3333, 0.1667, 0.0695], ["N", 0.5, 0.5, 0.0695], ["N", 0.6667, 0.8333, 0.0695], ["N", 0.5, 0.0, 0.0695], ["N", 0.6667, 0.3333, 0.0695], ["N", 0.8333, 0.6667, 0.0695], ["N", 0.8333, 0.1667, 0.0695], ["Ga", 0.0, 0.5, 0.1116], ["Ga", 0.1667, 0.8333, 0.1116], ["Ga", 0.0, 0.0, 0.1116], ["Ga", 0.1667, 0.3333, 0.1116], ["Ga", 0.3333, 0.6667, 0.1116], ["Ga", 0.3333, 0.1667, 0.1116], ["Ga", 0.5, 0.5, 0.1116], ["Ga", 0.6667, 0.8333, 0.1116], ["Ga", 0.5, 0.0, 0.1116], ["Ga", 0.6667, 0.3333, 0.1116], ["Ga", 0.8333, 0.6667, 0.1116], ["Ga", 0.8333, 0.1667, 0.1116], ["N", 0.1667, 0.6667, 0.1253], ["N", 0.3333, 1.0, 0.1253], ["N", 0.1667, 0.1667, 0.1253], ["N", 0.3333, 0.5, 0.1253], ["N", 0.5, 0.8333, 0.1253], ["N", 0.5, 0.3333, 0.1253], ["N", 0.6667, 0.6667, 0.1253], ["N", 0.8333, 1.0, 0.1253], ["N", 0.6667, 0.1667, 0.1253], ["N", 0.8333, 0.5, 0.1253], ["N", 0.0, 0.8333, 0.1253], ["N", 1.0, 0.3333, 0.1253], ["Ga", 0.1667, 0.6667, 0.1674], ["Ga", 0.3333, 1.0, 0.1674], ["Ga", 0.1667, 0.1667, 0.1674], ["Ga", 0.3333, 0.5, 0.1674], ["Ga", 0.5, 0.8333, 0.1674], ["Ga", 0.5, 0.3333, 0.1674], ["Ga", 0.6667, 0.6667, 0.1674], ["Ga", 0.8333, 1.0, 0.1674], ["Ga", 0.6667, 0.1667, 0.1674], ["Ga", 0.8333, 0.5, 0.1674], ["Ga", 0.0, 0.8333, 0.1674], ["Ga", 1.0, 0.3333, 0.1674], ["N", 0.0, 0.5, 0.1811], ["N", 0.1667, 0.8333, 0.1811], ["N", 0.0, 0.0, 0.1811], ["N", 0.1667, 0.3333, 0.1811], ["N", 0.3333, 0.6667, 0.1811], ["N", 0.3333, 0.1667, 0.1811], ["N", 0.5, 0.5, 0.1811], ["N", 0.6667, 0.8333, 0.1811], ["N", 0.5, 0.0, 0.1811], ["N", 0.6667, 0.3333, 0.1811], ["N", 0.8333, 0.6667, 0.1811], ["N", 0.8333, 0.1667, 0.1811], ["Ga", 0.0, 0.5, 0.2232], ["Ga", 0.1667, 0.8333, 0.2232], ["Ga", 0.0, 0.0, 0.2232], ["Ga", 0.1667, 0.3333, 0.2232], ["Ga", 0.3333, 0.6667, 0.2232], ["Ga", 0.3333, 0.1667, 0.2232], ["Ga", 0.5, 0.5, 0.2232], ["Ga", 0.6667, 0.8333, 0.2232], ["Ga", 0.5, 0.0, 0.2232], ["Ga", 0.6667, 0.3333, 0.2232], ["Ga", 0.8333, 0.6667, 0.2232], ["Ga", 0.8333, 0.1667, 0.2232], ["N", 0.1667, 0.6667, 0.2369], ["N", 0.3333, 1.0, 0.2369], ["N", 0.1667, 0.1667, 0.2369], ["N", 0.3333, 0.5, 0.2369], ["N", 0.5, 0.8333, 0.2369], ["N", 0.5, 0.3333, 0.2369], ["N", 0.6667, 0.6667, 0.2369], ["N", 0.8333, 1.0, 0.2369], ["N", 0.6667, 0.1667, 0.2369], ["N", 0.8333, 0.5, 0.2369], ["N", 0.0, 0.8333, 0.2369], ["N", 1.0, 0.3333, 0.2369], ["H", 0.3333, 1.0, 0.2588], ["H", 0.1667, 0.1667, 0.2588], ["H", 0.3333, 0.5, 0.2588], ["H", 0.5, 0.8333, 0.2588], ["H", 0.6667, 0.6667, 0.2588], ["H", 0.6667, 0.1667, 0.2588], ["H", 0.8333, 0.5, 0.2588], ["H", 0.0, 0.8333, 0.2588], ["H", 1.0, 0.3333, 0.2588], ["O", 0.5976, 0.1334, 0.7019], ["O", 0.6935, 0.6929, 0.7676], ["O", 0.2489, 0.8926, 0.7946], ["Ti", 0.3443, 0.4997, 0.6612], ["O", 0.0927, 0.152, 0.8277], ["O", 0.0029, 0.1737, 0.9135], ["Ti", 0.6994, 0.5451, 0.7498], ["Tb", 0.5262, 0.8071, 0.9381], ["O", 0.2993, 0.0185, 0.6906], ["Ti", 0.8526, 0.8515, 0.6638], ["Ti", 0.8522, 0.353, 0.6593], ["O", 0.8172, 0.6657, 0.9577], ["Tb", 0.605, 0.6412, 0.8771], ["Tb", 0.2521, 0.0697, 0.8233], ["O", 0.0023, 0.6331, 0.8672], ["O", 0.0939, 0.8779, 0.8435], ["O", 0.327, 0.3342, 0.9081], ["Tb", 0.8752, 0.8779, 0.9319], ["Ti", 0.5789, 0.0254, 0.7587], ["Ti", 0.1277, 0.2336, 0.7935], ["O", 0.4818, 0.4797, 0.7511], ["O", 0.2176, 0.4244, 0.7455], ["O", 0.9904, 0.1684, 0.7554], ["Tb", 0.8937, 0.4018, 0.8684], ["O", 0.61, 0.3474, 0.7293], ["Ti", 0.6311, 0.356, 0.8278], ["O", 0.4925, 0.9905, 0.9596], ["O", 0.3793, 0.8612, 0.846], ["O", 0.8055, 0.6832, 0.6446], ["O", 0.8205, 0.4103, 0.8228], ["O", 0.8553, 0.233, 0.6927], ["Ti", 0.4667, 0.7953, 0.8169], ["O", 0.6423, 0.439, 0.7874], ["Tb", 0.5415, 0.5671, 0.8017], ["O", 0.979, 0.8381, 0.6893], ["O", 0.3068, 0.4022, 0.7998], ["O", 0.6261, 0.2852, 0.8653], ["O", 0.4555, 0.5663, 0.698], ["O", 0.8124, 0.1816, 0.64], ["O", 0.0624, 0.3732, 0.7943], ["O", 0.4992, 0.5102, 0.6425], ["O", 0.0721, 0.8976, 0.9071], ["O", 0.1493, 0.6365, 0.7781], ["O", 0.3256, 0.1823, 0.9612], ["O", 0.4278, 0.0624, 0.7499], ["Ti", 0.1736, 0.628, 0.9403], ["Ti", 0.2647, 0.8303, 0.7588], ["Tb", 0.9037, 0.4235, 0.7786], ["O", 0.5569, 0.9593, 0.7948], ["O", 0.4794, 0.2019, 0.8128], ["O", 0.6428, 0.6886, 0.9242], ["Ti", 0.9941, 0.7922, 0.8752], ["O", 0.2965, 0.1103, 0.6385], ["Tb", 0.1813, 0.1584, 0.6738], ["O", 0.4381, 0.6789, 0.782], ["O", 0.441, 0.1414, 0.9111], ["O", 0.2214, 0.146, 0.782], ["O", 0.6555, 0.365, 0.9584], ["O", 0.9565, 0.388, 0.7342], ["O", 0.3168, 0.2273, 0.7264], ["O", 0.1607, 0.3266, 0.9615], ["Tb", 0.1526, 0.7225, 0.8265], ["Ti", 0.3118, 0.3278, 0.9458], ["O", 0.5744, 0.9764, 0.9046], ["O", 0.7659, 0.8963, 0.6961], ["Ti", 0.4501, 0.1772, 0.7077], ["O", 0.2801, 0.798, 0.9124], ["O", 0.7038, 0.9656, 0.7435], ["O", 0.4534, 0.7102, 0.8908], ["O", 0.001, 0.48, 0.6416], ["Tb", 0.4437, 0.2531, 0.7687], ["O", 0.4947, 0.9935, 0.643], ["Ti", 0.887, 0.0041, 0.7318], ["O", 0.2047, 0.3649, 0.6931], ["Ti", 0.6494, 0.5297, 0.9405], ["O", 0.5849, 0.4863, 0.8423], ["O", 0.8366, 0.1974, 0.9602], ["O", 0.9934, 0.0017, 0.6438], ["Ti", 0.051, 0.2997, 0.7237], ["O", 0.1366, 0.8003, 0.7327], ["O", 0.3297, 0.6544, 0.9608], ["Tb", 0.2466, 0.9721, 0.9369], ["O", 0.2156, 0.3304, 0.6409], ["O", 0.8276, 0.783, 0.8802], ["O", 0.2813, 0.6222, 0.824], ["O", 0.9437, 0.8888, 0.7448], ["O", 0.0447, 0.3558, 0.8583], ["Ti", 0.2385, 0.5291, 0.789], ["O", 0.1282, 0.4851, 0.9156], ["Ti", 0.7614, 0.296, 0.7186], ["Ti", 0.3227, 0.9732, 0.6543], ["O", 0.1584, 0.7819, 0.9618], ["O", 0.8129, 0.4385, 0.6912], ["O", 0.8808, 0.5869, 0.7527], ["O", 0.0425, 0.978, 0.9616], ["O", 0.3306, 0.6318, 0.6432], ["O", 0.7183, 0.2195, 0.7585], ["Ti", 0.3482, 0.4078, 0.7229], ["O", 0.6113, 0.4576, 0.9041], ["O", 0.4521, 0.2951, 0.6808], ["O", 0.5771, 0.7429, 0.8335], ["O", 0.7412, 0.6356, 0.7138], ["O", 0.7005, 0.3603, 0.6417], ["Ti", 0.4195, 0.8493, 0.885], ["O", 0.4255, 0.836, 0.7426], ["O", 0.4797, 0.4799, 0.9615], ["O", 0.1831, 0.8192, 0.6404], ["O", 0.3232, 0.2039, 0.8624], ["O", 0.024, 0.4933, 0.9616], ["O", 0.8426, 0.3073, 0.9111], ["Tb", 0.6523, 0.4932, 0.6743], ["Ti", 0.9825, 0.3068, 0.9326], ["Tb", 0.6849, 0.0234, 0.6716], ["O", 0.0101, 0.1219, 0.7044], ["Tb", 0.6435, 0.1745, 0.933], ["O", 0.7154, 0.8857, 0.9622], ["Ti", 0.9564, 0.7579, 0.7241], ["Tb", 0.5618, 0.7328, 0.737], ["O", 0.7019, 0.8667, 0.6429], ["Ti", 0.4723, 0.2749, 0.8861], ["Tb", 0.1376, 0.2512, 0.874]]}, "structure_after_r2scan": {"lattice_angstrom": [[9.567, 5.524, 0.0], [-9.567, 5.524, 0.0], [0.0, 0.0, 46.554]], "sites_fractional": [["Ga", 0.0024, 0.5015, 0.6021], ["Ga", 0.1649, 0.8302, 0.6016], ["Ga", 0.0003, 0.0025, 0.6032], ["Ga", 0.1711, 0.3338, 0.6021], ["Ga", 0.3325, 0.6655, 0.603], ["Ga", 0.331, 0.1639, 0.6003], ["Ga", 0.4993, 0.5033, 0.6023], ["Ga", 0.6696, 0.8369, 0.6042], ["Ga", 0.5018, 0.0004, 0.6023], ["Ga", 0.6682, 0.3365, 0.6024], ["Ga", 0.8306, 0.6694, 0.6045], ["Ga", 0.8334, 0.1695, 0.6017], ["N", 0.1677, 0.6657, 0.5885], ["N", 0.3344, 0.9973, 0.5879], ["N", 0.1649, 0.1651, 0.5881], ["N", 0.3342, 0.5017, 0.5879], ["N", 0.501, 0.8329, 0.5899], ["N", 0.4996, 0.3346, 0.5896], ["N", 0.6668, 0.6697, 0.5892], ["N", 0.8349, 0.0033, 0.5889], ["N", 0.665, 0.1686, 0.5884], ["N", 0.8355, 0.5058, 0.5893], ["N", 0.9983, 0.8338, 0.5899], ["N", 0.0033, 0.3342, 0.5889], ["Ga", 0.1671, 0.6663, 0.5468], ["Ga", 0.3338, 0.9993, 0.5465], ["Ga", 0.1656, 0.1662, 0.5466], ["Ga", 0.3335, 0.5004, 0.5467], ["Ga", 0.5003, 0.833, 0.5475], ["Ga", 0.5003, 0.334, 0.5471], ["Ga", 0.667, 0.6675, 0.5473], ["Ga", 0.8335, 0.0003, 0.5472], ["Ga", 0.6661, 0.1668, 0.5468], ["Ga", 0.8339, 0.5016, 0.5473], ["Ga", 0.9992, 0.8332, 0.5475], ["Ga", 0.0008, 0.3334, 0.547], ["N", 0.0, 0.5, 0.5331], ["N", 0.1667, 0.8333, 0.5331], ["N", 0.0, 0.0, 0.5331], ["N", 0.1667, 0.3333, 0.5331], ["N", 0.3333, 0.6667, 0.5331], ["N", 0.3333, 0.1667, 0.5331], ["N", 0.5, 0.5, 0.5331], ["N", 0.6667, 0.8333, 0.5331], ["N", 0.5, 0.0, 0.5331], ["N", 0.6667, 0.3333, 0.5331], ["N", 0.8333, 0.6667, 0.5331], ["N", 0.8333, 0.1667, 0.5331], ["Ga", 0.0, 0.5, 0.4911], ["Ga", 0.1667, 0.8333, 0.4911], ["Ga", 0.0, 0.0, 0.4911], ["Ga", 0.1667, 0.3333, 0.4911], ["Ga", 0.3333, 0.6667, 0.4911], ["Ga", 0.3333, 0.1667, 0.4911], ["Ga", 0.5, 0.5, 0.4911], ["Ga", 0.6667, 0.8333, 0.4911], ["Ga", 0.5, 0.0, 0.4911], ["Ga", 0.6667, 0.3333, 0.4911], ["Ga", 0.8333, 0.6667, 0.4911], ["Ga", 0.8333, 0.1667, 0.4911], ["N", 0.1667, 0.6667, 0.4774], ["N", 0.3333, 1.0, 0.4774], ["N", 0.1667, 0.1667, 0.4774], ["N", 0.3333, 0.5, 0.4774], ["N", 0.5, 0.8333, 0.4774], ["N", 0.5, 0.3333, 0.4774], ["N", 0.6667, 0.6667, 0.4774], ["N", 0.8333, 1.0, 0.4774], ["N", 0.6667, 0.1667, 0.4774], ["N", 0.8333, 0.5, 0.4774], ["N", 0.0, 0.8333, 0.4774], ["N", 1.0, 0.3333, 0.4774], ["Ga", 0.1667, 0.6667, 0.4353], ["Ga", 0.3333, 1.0, 0.4353], ["Ga", 0.1667, 0.1667, 0.4353], ["Ga", 0.3333, 0.5, 0.4353], ["Ga", 0.5, 0.8333, 0.4353], ["Ga", 0.5, 0.3333, 0.4353], ["Ga", 0.6667, 0.6667, 0.4353], ["Ga", 0.8333, 1.0, 0.4353], ["Ga", 0.6667, 0.1667, 0.4353], ["Ga", 0.8333, 0.5, 0.4353], ["Ga", 0.0, 0.8333, 0.4353], ["Ga", 1.0, 0.3333, 0.4353], ["N", 0.0, 0.5, 0.4216], ["N", 0.1667, 0.8333, 0.4216], ["N", 0.0, 0.0, 0.4216], ["N", 0.1667, 0.3333, 0.4216], ["N", 0.3333, 0.6667, 0.4216], ["N", 0.3333, 0.1667, 0.4216], ["N", 0.5, 0.5, 0.4216], ["N", 0.6667, 0.8333, 0.4216], ["N", 0.5, 0.0, 0.4216], ["N", 0.6667, 0.3333, 0.4216], ["N", 0.8333, 0.6667, 0.4216], ["N", 0.8333, 0.1667, 0.4216], ["Ga", 0.0, 0.5, 0.3795], ["Ga", 0.1667, 0.8333, 0.3795], ["Ga", 0.0, 0.0, 0.3795], ["Ga", 0.1667, 0.3333, 0.3795], ["Ga", 0.3333, 0.6667, 0.3795], ["Ga", 0.3333, 0.1667, 0.3795], ["Ga", 0.5, 0.5, 0.3795], ["Ga", 0.6667, 0.8333, 0.3795], ["Ga", 0.5, 0.0, 0.3795], ["Ga", 0.6667, 0.3333, 0.3795], ["Ga", 0.8333, 0.6667, 0.3795], ["Ga", 0.8333, 0.1667, 0.3795], ["N", 0.1667, 0.6667, 0.3658], ["N", 0.3333, 1.0, 0.3658], ["N", 0.1667, 0.1667, 0.3658], ["N", 0.3333, 0.5, 0.3658], ["N", 0.5, 0.8333, 0.3658], ["N", 0.5, 0.3333, 0.3658], ["N", 0.6667, 0.6667, 0.3658], ["N", 0.8333, 1.0, 0.3658], ["N", 0.6667, 0.1667, 0.3658], ["N", 0.8333, 0.5, 0.3658], ["N", 0.0, 0.8333, 0.3658], ["N", 1.0, 0.3333, 0.3658], ["H", 0.3333, 1.0, 0.3439], ["H", 0.1667, 0.1667, 0.3439], ["H", 0.3333, 0.5, 0.3439], ["H", 0.5, 0.8333, 0.3439], ["H", 0.6667, 0.6667, 0.3439], ["H", 0.6667, 0.1667, 0.3439], ["H", 0.8333, 0.5, 0.3439], ["H", 0.0, 0.8333, 0.3439], ["H", 1.0, 0.3333, 0.3439], ["Ga", 1.0, 0.498, 0.0004], ["Ga", 0.1608, 0.8227, 0.0007], ["Ga", 0.0073, 0.9992, 0.9988], ["Ga", 0.1616, 0.3315, 0.0019], ["Ga", 0.332, 0.6645, 0.0016], ["Ga", 0.3318, 0.1683, 0.0013], ["Ga", 0.4973, 0.4988, 0.0026], ["Ga", 0.6777, 0.8422, 0.0005], ["Ga", 0.4978, 0.9982, 0.9991], ["Ga", 0.6656, 0.3371, 0.9985], ["Ga", 0.8346, 0.6664, 0.9985], ["Ga", 0.8337, 0.1678, 0.9988], ["N", 0.1667, 0.6621, 0.0153], ["N", 0.3291, 0.9975, 0.0127], ["N", 0.1666, 0.1673, 0.0146], ["N", 0.3313, 0.4982, 0.0146], ["N", 0.5027, 0.8329, 0.0132], ["N", 0.4998, 0.333, 0.0145], ["N", 0.6673, 0.6673, 0.013], ["N", 0.8433, 0.007, 0.0139], ["N", 0.6647, 0.168, 0.0125], ["N", 0.8335, 0.5005, 0.0129], ["N", 0.9976, 0.8283, 0.0141], ["N", 0.9974, 0.3322, 0.0146], ["Ga", 0.1663, 0.6659, 0.0564], ["Ga", 0.3328, 0.9995, 0.0553], ["Ga", 0.166, 0.1661, 0.056], ["Ga", 0.3327, 0.4997, 0.0564], ["Ga", 0.5007, 0.8337, 0.0555], ["Ga", 0.5004, 0.3328, 0.0561], ["Ga", 0.6677, 0.6674, 0.0555], ["Ga", 0.8358, 0.0021, 0.0554], ["Ga", 0.6667, 0.1672, 0.0548], ["Ga", 0.8333, 0.5003, 0.0552], ["Ga", 0.9993, 0.8326, 0.0556], ["Ga", 0.9991, 0.3329, 0.056], ["N", 0.0, 0.5, 0.0695], ["N", 0.1667, 0.8333, 0.0695], ["N", 0.0, 0.0, 0.0695], ["N", 0.1667, 0.3333, 0.0695], ["N", 0.3333, 0.6667, 0.0695], ["N", 0.3333, 0.1667, 0.0695], ["N", 0.5, 0.5, 0.0695], ["N", 0.6667, 0.8333, 0.0695], ["N", 0.5, 0.0, 0.0695], ["N", 0.6667, 0.3333, 0.0695], ["N", 0.8333, 0.6667, 0.0695], ["N", 0.8333, 0.1667, 0.0695], ["Ga", 0.0, 0.5, 0.1116], ["Ga", 0.1667, 0.8333, 0.1116], ["Ga", 0.0, 0.0, 0.1116], ["Ga", 0.1667, 0.3333, 0.1116], ["Ga", 0.3333, 0.6667, 0.1116], ["Ga", 0.3333, 0.1667, 0.1116], ["Ga", 0.5, 0.5, 0.1116], ["Ga", 0.6667, 0.8333, 0.1116], ["Ga", 0.5, 0.0, 0.1116], ["Ga", 0.6667, 0.3333, 0.1116], ["Ga", 0.8333, 0.6667, 0.1116], ["Ga", 0.8333, 0.1667, 0.1116], ["N", 0.1667, 0.6667, 0.1253], ["N", 0.3333, 1.0, 0.1253], ["N", 0.1667, 0.1667, 0.1253], ["N", 0.3333, 0.5, 0.1253], ["N", 0.5, 0.8333, 0.1253], ["N", 0.5, 0.3333, 0.1253], ["N", 0.6667, 0.6667, 0.1253], ["N", 0.8333, 1.0, 0.1253], ["N", 0.6667, 0.1667, 0.1253], ["N", 0.8333, 0.5, 0.1253], ["N", 0.0, 0.8333, 0.1253], ["N", 1.0, 0.3333, 0.1253], ["Ga", 0.1667, 0.6667, 0.1674], ["Ga", 0.3333, 1.0, 0.1674], ["Ga", 0.1667, 0.1667, 0.1674], ["Ga", 0.3333, 0.5, 0.1674], ["Ga", 0.5, 0.8333, 0.1674], ["Ga", 0.5, 0.3333, 0.1674], ["Ga", 0.6667, 0.6667, 0.1674], ["Ga", 0.8333, 1.0, 0.1674], ["Ga", 0.6667, 0.1667, 0.1674], ["Ga", 0.8333, 0.5, 0.1674], ["Ga", 0.0, 0.8333, 0.1674], ["Ga", 1.0, 0.3333, 0.1674], ["N", 0.0, 0.5, 0.1811], ["N", 0.1667, 0.8333, 0.1811], ["N", 0.0, 0.0, 0.1811], ["N", 0.1667, 0.3333, 0.1811], ["N", 0.3333, 0.6667, 0.1811], ["N", 0.3333, 0.1667, 0.1811], ["N", 0.5, 0.5, 0.1811], ["N", 0.6667, 0.8333, 0.1811], ["N", 0.5, 0.0, 0.1811], ["N", 0.6667, 0.3333, 0.1811], ["N", 0.8333, 0.6667, 0.1811], ["N", 0.8333, 0.1667, 0.1811], ["Ga", 0.0, 0.5, 0.2232], ["Ga", 0.1667, 0.8333, 0.2232], ["Ga", 0.0, 0.0, 0.2232], ["Ga", 0.1667, 0.3333, 0.2232], ["Ga", 0.3333, 0.6667, 0.2232], ["Ga", 0.3333, 0.1667, 0.2232], ["Ga", 0.5, 0.5, 0.2232], ["Ga", 0.6667, 0.8333, 0.2232], ["Ga", 0.5, 0.0, 0.2232], ["Ga", 0.6667, 0.3333, 0.2232], ["Ga", 0.8333, 0.6667, 0.2232], ["Ga", 0.8333, 0.1667, 0.2232], ["N", 0.1667, 0.6667, 0.2369], ["N", 0.3333, 1.0, 0.2369], ["N", 0.1667, 0.1667, 0.2369], ["N", 0.3333, 0.5, 0.2369], ["N", 0.5, 0.8333, 0.2369], ["N", 0.5, 0.3333, 0.2369], ["N", 0.6667, 0.6667, 0.2369], ["N", 0.8333, 1.0, 0.2369], ["N", 0.6667, 0.1667, 0.2369], ["N", 0.8333, 0.5, 0.2369], ["N", 0.0, 0.8333, 0.2369], ["N", 1.0, 0.3333, 0.2369], ["H", 0.3333, 1.0, 0.2588], ["H", 0.1667, 0.1667, 0.2588], ["H", 0.3333, 0.5, 0.2588], ["H", 0.5, 0.8333, 0.2588], ["H", 0.6667, 0.6667, 0.2588], ["H", 0.6667, 0.1667, 0.2588], ["H", 0.8333, 0.5, 0.2588], ["H", 0.0, 0.8333, 0.2588], ["H", 1.0, 0.3333, 0.2588], ["O", 0.5927, 0.1446, 0.7012], ["O", 0.6855, 0.6991, 0.7682], ["O", 0.2549, 0.8843, 0.7941], ["Ti", 0.339, 0.5039, 0.6603], ["O", 0.0956, 0.1618, 0.8299], ["O", 0.015, 0.1924, 0.9124], ["Ti", 0.6892, 0.5511, 0.7502], ["Tb", 0.5221, 0.8074, 0.9381], ["O", 0.2965, 0.027, 0.691], ["Ti", 0.8495, 0.8554, 0.6638], ["Ti", 0.8465, 0.3596, 0.6593], ["O", 0.8148, 0.662, 0.9579], ["Tb", 0.5959, 0.6371, 0.8778], ["Tb", 0.2423, 0.065, 0.824], ["O", 0.9908, 0.6316, 0.8683], ["O", 0.0807, 0.8696, 0.8422], ["O", 0.3387, 0.3531, 0.9072], ["Tb", 0.8672, 0.8637, 0.9322], ["Ti", 0.586, 0.0316, 0.7591], ["Ti", 0.1221, 0.2327, 0.7947], ["O", 0.4741, 0.4911, 0.7495], ["O", 0.2053, 0.4372, 0.7443], ["O", 0.9833, 0.1746, 0.7519], ["Tb", 0.875, 0.4009, 0.8683], ["O", 0.6015, 0.354, 0.7289], ["Ti", 0.6141, 0.3547, 0.8272], ["O", 0.492, 0.9894, 0.9598], ["O", 0.3688, 0.8564, 0.8463], ["O", 0.8038, 0.689, 0.6444], ["O", 0.8025, 0.4089, 0.8229], ["O", 0.8519, 0.2403, 0.6934], ["Ti", 0.4559, 0.7982, 0.8156], ["O", 0.627, 0.4434, 0.7874], ["Tb", 0.5286, 0.5732, 0.8016], ["O", 0.9671, 0.8375, 0.6904], ["O", 0.3012, 0.3924, 0.797], ["O", 0.6116, 0.2797, 0.8643], ["O", 0.4452, 0.5742, 0.6967], ["O", 0.8114, 0.1879, 0.6404], ["O", 0.0507, 0.359, 0.7934], ["O", 0.4963, 0.5175, 0.642], ["O", 0.0657, 0.8897, 0.9068], ["O", 0.1089, 0.6074, 0.7839], ["O", 0.322, 0.1848, 0.961], ["O", 0.4175, 0.0779, 0.7494], ["Ti", 0.1725, 0.6311, 0.9403], ["Ti", 0.2859, 0.8876, 0.7557], ["Tb", 0.8937, 0.4212, 0.7797], ["O", 0.5591, 0.9687, 0.795], ["O", 0.4658, 0.202, 0.8113], ["O", 0.633, 0.6798, 0.9249], ["Ti", 0.9847, 0.7915, 0.8746], ["O", 0.2994, 0.1153, 0.6384], ["Tb", 0.1814, 0.1639, 0.6738], ["O", 0.4236, 0.6826, 0.7804], ["O", 0.436, 0.1431, 0.9116], ["O", 0.1987, 0.1274, 0.7819], ["O", 0.6515, 0.3627, 0.9591], ["O", 0.9465, 0.3953, 0.7338], ["O", 0.3054, 0.2387, 0.7253], ["O", 0.1617, 0.3313, 0.9617], ["Tb", 0.1415, 0.7093, 0.8275], ["Ti", 0.3101, 0.3308, 0.9452], ["O", 0.5707, 0.9762, 0.904], ["O", 0.7522, 0.8953, 0.6969], ["Ti", 0.448, 0.1909, 0.7076], ["O", 0.2798, 0.7999, 0.913], ["O", 0.7056, 0.9715, 0.7448], ["O", 0.446, 0.7072, 0.8913], ["O", 0.9959, 0.4848, 0.6415], ["Tb", 0.4202, 0.2664, 0.7688], ["O", 0.4919, 0.996, 0.6431], ["Ti", 0.8845, 0.0054, 0.7301], ["O", 0.1937, 0.3698, 0.692], ["Ti", 0.6463, 0.5239, 0.9406], ["O", 0.5651, 0.4818, 0.8427], ["O", 0.8362, 0.1979, 0.96], ["O", 0.9932, 0.0023, 0.6437], ["Ti", 0.0342, 0.3008, 0.7212], ["O", 0.1323, 0.8052, 0.7336], ["O", 0.3273, 0.6557, 0.9612], ["Tb", 0.2401, 0.9725, 0.9368], ["O", 0.214, 0.3332, 0.6404], ["O", 0.8187, 0.7827, 0.8809], ["O", 0.2787, 0.6172, 0.8228], ["O", 0.9393, 0.8921, 0.7458], ["O", 0.04, 0.3759, 0.8566], ["Ti", 0.2205, 0.5287, 0.7871], ["O", 0.1316, 0.4893, 0.9156], ["Ti", 0.7566, 0.3079, 0.7188], ["Ti", 0.3209, 0.9778, 0.655], ["O", 0.157, 0.7824, 0.9622], ["O", 0.8095, 0.4482, 0.6908], ["O", 0.8699, 0.5888, 0.7521], ["O", 0.0407, 0.9768, 0.9613], ["O", 0.3232, 0.6348, 0.6424], ["O", 0.7108, 0.2245, 0.7578], ["Ti", 0.3339, 0.4198, 0.7222], ["O", 0.6211, 0.4577, 0.9041], ["O", 0.4444, 0.3023, 0.68], ["O", 0.5666, 0.7487, 0.8331], ["O", 0.7264, 0.6415, 0.7145], ["O", 0.6952, 0.3645, 0.6417], ["Ti", 0.4148, 0.8477, 0.8849], ["O", 0.4302, 0.858, 0.7422], ["O", 0.4757, 0.4765, 0.9618], ["O", 0.1798, 0.825, 0.6408], ["O", 0.3147, 0.2004, 0.8633], ["O", 0.0216, 0.4945, 0.9614], ["O", 0.8404, 0.3099, 0.9114], ["Tb", 0.6467, 0.5017, 0.6746], ["Ti", 0.9828, 0.3138, 0.9327], ["Tb", 0.6808, 0.0291, 0.672], ["O", 0.9983, 0.1212, 0.7014], ["Tb", 0.6398, 0.1747, 0.9329], ["O", 0.7135, 0.8825, 0.9621], ["Ti", 0.9521, 0.7596, 0.7256], ["Tb", 0.5621, 0.7385, 0.7352], ["O", 0.7004, 0.8726, 0.643], ["Ti", 0.4652, 0.2751, 0.8863], ["Tb", 0.1438, 0.2795, 0.8736]]}, "definitions": "The barrier for holes is the channel's valence edge less the insulator's, and that for electrons is the insulator's conduction edge less the channel's. By our own rule, the glass's valence edge passes over one filled level for every 20 anions, which in oxides usually puts it 0.2 to 0.7 eV under the highest, and with nitrogen can put it further. Its conduction edge passes over up to as many empty levels that are spread over fewer than ten atoms.", "run_times": ["r²SCAN and HSE06 on the channel's crystal in our DFT code (4 atoms): 11 s on 16 vCPUs (Intel Xeon).", "melt, quench and vibrations of the glass with PET-MAD, 6 runs (98 atoms): 2,085 to 2,365 s each on 4 vCPUs (AMD EPYC).", "r²SCAN relaxation of the glass in our DFT code, 6 runs (98 atoms): 110 to 521 s each on 16 vCPUs (AMD EPYC, Intel Xeon).", "levels of the glass in our DFT code, once with HSE06 and twice with dielectric-dependent PBE0, 6 runs (98 atoms): 219 to 518 s each on 16 vCPUs (AMD EPYC, Intel Xeon).", "melt and quench of the insulator on the channel with PET-MAD, 10 runs (289 atoms): 885 to 2,117 s each on 16 vCPUs (AMD EPYC, Intel Xeon).", "r²SCAN relaxation of the stack in our DFT code, 10 runs (379 atoms): 590 to 1,278 s each on 16 vCPUs (AMD EPYC, Intel Xeon)."]}